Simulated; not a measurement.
{"series": "Permittivity and gap: rutile TiO₂, as a (110) film strained towards the lattice of MoO₂", "what_changes": "the share of the misfit", "about": "These values are gathered from the members' own records, and the series may have further members that aren't given here. A pair of members is compared in the methods that have both. The methods disagree on it if two put it in opposite orders, each by more than any stated margin, and it's otherwise too close to tell if one is within that margin. Signs are counted likewise. A percentage is null where the mean size is within the margin. Agreement between methods doesn't show that they're right.", "quantities": [{"quantity": "1000 over the static permittivity normal to the film", "methods_and_checks": ["DFT in VASP at 0 K, in small ordered cells, from structures that the learned potential PET-MAD proposed. Each functional has its own relaxations. A ferroelectric cell's permittivity is that of one frozen domain. So a dopant or strain that makes it more polar can lower it here, and yet raise it at room temperature, by bringing the Curie point nearer. No such permittivity has a check against measurements. Of the checks against measurements that bear on such cells, r²SCAN+rVV10 passed 1 and missed 3, as the members' records say. Undoped rutile TiO₂ is much too soft here. Its permittivity in r²SCAN+rVV10 is about 270 along a and 440 along c, against a measured 90 and 167 at room temperature, and 115 and 251 at 4 K (Samara and Peercy). So it probably turns polar too readily with strain or dopants. In PBEsol even the stress-free crystal distorts, by its vibration at (½, ½, ¼), which the real one doesn't."], "members": [{"member": "0%", "note": "Its own record lists a doubt.", "r²SCAN+rVV10": 3.7, "PBEsol": 3.4, "LDA": 5.1}, {"member": "25%", "r²SCAN+rVV10": 6.8, "PBEsol": 5.4, "LDA": 8.1}, {"member": "50%", "r²SCAN+rVV10": 9.9, "PBEsol": 8.1, "LDA": 11.2}, {"member": "100%", "r²SCAN+rVV10": 14.5, "PBEsol": 12.1, "LDA": 15.9}], "agreement": {"margin": 0.4, "all methods": {"on_each_member's_sign": {"agree": 4, "disagree": 0}, "on_each_pair's_order": {"agree": 6, "disagree": 0}}, "PBEsol against r²SCAN+rVV10": {"on_each_member's_sign": {"agree": 4, "disagree": 0}, "on_each_pair's_order": {"agree": 6, "disagree": 0}, "mean_difference": -1.48, "mean_absolute_difference_as_percent_of_the_mean_size": 16.9, "mean_absolute_difference_in_changes_between_members_as_percent_of_their_mean_size": 18.9}, "LDA against r²SCAN+rVV10": {"on_each_member's_sign": {"agree": 4, "disagree": 0}, "on_each_pair's_order": {"agree": 6, "disagree": 0}, "mean_difference": 1.35, "mean_absolute_difference_as_percent_of_the_mean_size": 15.5, "mean_absolute_difference_in_changes_between_members_as_percent_of_their_mean_size": 1.1}}}, {"quantity": "1000 over the mean static permittivity", "methods_and_checks": ["DFT in VASP at 0 K, in small ordered cells, from structures that the learned potential PET-MAD proposed. Each functional has its own relaxations. A ferroelectric cell's permittivity is that of one frozen domain. So a dopant or strain that makes it more polar can lower it here, and yet raise it at room temperature, by bringing the Curie point nearer. No such permittivity has a check against measurements. Of the checks against measurements that bear on such cells, r²SCAN+rVV10 passed 1 and missed 3, as the members' records say. Undoped rutile TiO₂ is much too soft here. Its permittivity in r²SCAN+rVV10 is about 270 along a and 440 along c, against a measured 90 and 167 at room temperature, and 115 and 251 at 4 K (Samara and Peercy). So it probably turns polar too readily with strain or dopants. In PBEsol even the stress-free crystal distorts, by its vibration at (½, ½, ¼), which the real one doesn't."], "members": [{"member": "0%", "note": "Its own record lists a doubt.", "r²SCAN+rVV10": 3.1, "PBEsol": 2.0, "LDA": 4.1}, {"member": "25%", "r²SCAN+rVV10": 5.4, "PBEsol": 4.5, "LDA": 5.1}, {"member": "50%", "r²SCAN+rVV10": 8.6, "PBEsol": 7.4, "LDA": 8.5}, {"member": "100%", "r²SCAN+rVV10": 15.5, "PBEsol": 13.4, "LDA": 15.4}], "agreement": {"margin": 0.4, "all methods": {"on_each_member's_sign": {"agree": 4, "disagree": 0}, "on_each_pair's_order": {"agree": 6, "disagree": 0}}, "PBEsol against r²SCAN+rVV10": {"on_each_member's_sign": {"agree": 4, "disagree": 0}, "on_each_pair's_order": {"agree": 6, "disagree": 0}, "mean_difference": -1.32, "mean_absolute_difference_as_percent_of_the_mean_size": 16.3, "mean_absolute_difference_in_changes_between_members_as_percent_of_their_mean_size": 9.2}, "LDA against r²SCAN+rVV10": {"on_each_member's_sign": {"agree": 4, "disagree": 0}, "on_each_pair's_order": {"agree": 6, "disagree": 0}, "mean_difference": 0.125, "mean_absolute_difference_as_percent_of_the_mean_size": 4.6, "mean_absolute_difference_in_changes_between_members_as_percent_of_their_mean_size": 9.7}}}, {"quantity": "the permittivity between fields of ±1 MV/cm normal to the film", "methods_and_checks": ["DFT in VASP at 0 K, in small ordered cells, from structures that the learned potential PET-MAD proposed. Each functional has its own relaxations. Of the checks against measurements that bear on such cells, r²SCAN+rVV10 passed none and missed 1, as the members' records say."], "members": [{"member": "0%", "note": "Its own record lists a doubt.", "r²SCAN+rVV10": 193.0, "PBEsol": 225.0, "LDA": 163.0}, {"member": "25%", "r²SCAN+rVV10": 133.0, "PBEsol": 155.0, "LDA": 115.0}, {"member": "50%", "r²SCAN+rVV10": 97.0, "PBEsol": 114.0, "LDA": 86.9}, {"member": "100%", "r²SCAN+rVV10": 67.7, "PBEsol": 80.7, "LDA": 62.2}], "agreement": {"margin": 4.9, "all methods": {"on_each_member's_sign": {"agree": 4, "disagree": 0}, "on_each_pair's_order": {"agree": 6, "disagree": 0}}, "PBEsol against r²SCAN+rVV10": {"on_each_member's_sign": {"agree": 4, "disagree": 0}, "on_each_pair's_order": {"agree": 6, "disagree": 0}, "mean_difference": 21.0, "mean_absolute_difference_as_percent_of_the_mean_size": 17.1, "mean_absolute_difference_in_changes_between_members_as_percent_of_their_mean_size": 15.1}, "LDA against r²SCAN+rVV10": {"on_each_member's_sign": {"agree": 4, "disagree": 0}, "on_each_pair's_order": {"agree": 6, "disagree": 0}, "mean_difference": -15.9, "mean_absolute_difference_as_percent_of_the_mean_size": 13.0, "mean_absolute_difference_in_changes_between_members_as_percent_of_their_mean_size": 19.8}}}, {"quantity": "the gap, in eV", "methods_and_checks": ["DFT in VASP at 0 K, in small ordered cells, from structures that the learned potential PET-MAD proposed. Each functional has its own relaxations, but for the hybrids and any G₀W₀, which are on the r²SCAN+rVV10 structures. Of the checks against measurements that bear on such cells, HSE06 passed 1 and missed none, as the members' records say."], "members": [{"member": "0%", "note": "Its own record lists a doubt.", "r²SCAN+rVV10": 2.21, "PBEsol": 1.87, "LDA": 1.84, "HSE06": 3.4, "dielectric-dependent hybrid": 3.0, "G₀W₀": 3.56}, {"member": "25%", "r²SCAN+rVV10": 2.26, "PBEsol": 1.92, "LDA": 1.88, "HSE06": 3.44, "dielectric-dependent hybrid": 3.09}, {"member": "50%", "r²SCAN+rVV10": 2.33, "PBEsol": 1.98, "LDA": 1.93, "HSE06": 3.5, "dielectric-dependent hybrid": 3.18}, {"member": "100%", "r²SCAN+rVV10": 2.43, "PBEsol": 2.06, "LDA": 2.01, "HSE06": 3.6, "dielectric-dependent hybrid": 3.36}], "agreement": {"margin": 0.02, "all methods": {"on_each_member's_sign": {"agree": 4, "disagree": 0}, "on_each_pair's_order": {"agree": 6, "disagree": 0}}, "PBEsol against r²SCAN+rVV10": {"on_each_member's_sign": {"agree": 4, "disagree": 0}, "on_each_pair's_order": {"agree": 6, "disagree": 0}, "mean_difference": -0.35, "mean_absolute_difference_as_percent_of_the_mean_size": 15.2, "mean_absolute_difference_in_changes_between_members_as_percent_of_their_mean_size": 13.7}, "LDA against r²SCAN+rVV10": {"on_each_member's_sign": {"agree": 4, "disagree": 0}, "on_each_pair's_order": {"agree": 6, "disagree": 0}, "mean_difference": -0.393, "mean_absolute_difference_as_percent_of_the_mean_size": 17.0, "mean_absolute_difference_in_changes_between_members_as_percent_of_their_mean_size": 23.3}, "HSE06 against r²SCAN+rVV10": {"on_each_member's_sign": {"agree": 4, "disagree": 0}, "on_each_pair's_order": {"agree": 6, "disagree": 0}, "mean_difference": 1.18, "mean_absolute_difference_as_percent_of_the_mean_size": 51.0, "mean_absolute_difference_in_changes_between_members_as_percent_of_their_mean_size": 9.6}, "dielectric-dependent hybrid against r²SCAN+rVV10": {"on_each_member's_sign": {"agree": 4, "disagree": 0}, "on_each_pair's_order": {"agree": 6, "disagree": 0}, "mean_difference": 0.85, "mean_absolute_difference_as_percent_of_the_mean_size": 36.8, "mean_absolute_difference_in_changes_between_members_as_percent_of_their_mean_size": 60.3}}}]}